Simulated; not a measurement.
{"formula": "LaNiRhGaAs", "space_group": "P4/nmm", "property": "relaxed structure and formation energy", "method": {"name": "r²SCAN", "program": "dft", "known_error": "On compounds other than oxides and halides in our tests, it missed measured formation enthalpies by 0.06 eV per atom and volumes by 1.6% on average. Its competing phases and elements may have used any of our builds. Put on one zero, their energies agreed within 0.13 meV per atom in nine of ten, but about one magnetic run in fifty ended in another state."}, "notes": ["A learned potential took the relaxation's first steps, and DFT finished it. No distortion of lower symmetry was looked for, except any that an order of spins or orbitals brings, so the crystal may be unstable against one.", "The hull is built from a list of measured and predicted phases of these elements, in the same method. Most of those were relaxed by a learned potential and then loosely by DFT, which in a few left the potential's cell as it was.", "In our tests the cohesive energies of 22 transition metals missed by 0.4 eV per atom on average, and a compound carries its elements' errors in proportion.", "The states at the Fermi level are averaged over about 0.1 eV.", "Our list of phases has no other structure of this formula, so none was compared."], "structure": {"origin_choice": 2, "cell": {"a": 4.2, "c": 10.159}, "sites": [["La", "2c", 0.25, 0.25, 0.2352], ["Ni", "2a", 0.75, 0.25, 0], ["Rh", "2c", 0.25, 0.25, 0.6349], ["Ga", "2b", 0.75, 0.25, 0.5], ["As", "2c", 0.25, 0.25, 0.8809]], "relaxed_in": "r²SCAN", "before_relaxation": {"source": "a calculated one from the Open Quantum Materials Database", "space_group": "P4/nmm", "origin_choice": 2, "cell": {"a": 4.242, "c": 10.133}, "sites": [["La", "2c", 0.25, 0.25, 0.2344], ["Ni", "2a", 0.75, 0.25, 0], ["Rh", "2c", 0.25, 0.25, 0.6356], ["Ga", "2b", 0.75, 0.25, 0.5], ["As", "2c", 0.25, 0.25, 0.8799]]}}, "values": {"formation_energy_eV_per_atom": -0.91, "energy_above_hull_meV_per_atom": 121, "cohesive_energy_eV_per_atom": 4.86, "band_gap_eV": 0.0, "states_at_fermi_level_per_eV_per_atom": 0.8, "unenhanced_sommerfeld_coefficient_mJ_per_K2_per_mol_of_atoms": 1.89, "density_g_per_cm3": 8.25, "volume_Å3_per_atom": 17.92, "magnetic_order": "none", "dimensions_of_bonding": 3, "is_polar": false, "nearest_neighbours_Å": {"Ni–As": 2.42, "Rh–As": 2.5, "Rh–Ga": 2.51, "La–Ni": 3.18}, "neighbours": {"La": "4 Ni at 3.18 Å, 4 As at 3.20 Å, 4 Rh at 3.25 Å and 4 Ga at 3.41 Å [1 more As at 3.60 Å]", "Ni": "4 As at 2.42 Å, 4 Ni at 2.97 Å and 4 La at 3.18 Å [NiAs₄ tetrahedron, angles 104 to 120°]", "Rh": "1 As at 2.50 Å, 4 Ga at 2.51 Å and 4 La at 3.25 Å", "Ga": "4 Rh at 2.51 Å, 4 Ga at 2.97 Å and 4 La at 3.41 Å [distorted cuboctahedron]", "As": "4 Ni at 2.42 Å, 1 Rh at 2.50 Å and 4 La at 3.20 Å"}, "lowest_mixture_of_other_formulas": [{"formula": "LaAs", "space_group": "Fm-3m", "share_of_atoms": 0.4, "formation_energy_eV_per_atom": -1.838, "structure_is_from": "the Materials Project"}, {"formula": "NiRh6Ga5", "space_group": "Immm", "share_of_atoms": 0.4, "formation_energy_eV_per_atom": -0.647, "structure_is_from": "Alexandria"}, {"formula": "Ni3Ga", "space_group": "Pm-3m", "share_of_atoms": 0.133, "formation_energy_eV_per_atom": -0.278, "structure_is_from": "the Materials Project"}, {"formula": "Ni", "share_of_atoms": 0.067}], "energy_above_that_mixture_meV_per_atom": 121}, "notes_on_the_results": {"notes": ["Through its 4 As, La shares edges with 4 La and 4 Ni, and corners with 4 La (La–As–La 137°) and 8 Ni. Through its 4 As, Ni shares edges with 4 La and 4 Ni, and corners with 8 La and 4 Ni (Ni–As–Ni 120°). That count leaves out Rh and Ga.", "The formation energy is relative to double hcp La, ferromagnetic fcc Ni, fcc Rh, α-Ga and black As (not its usual form).", "No lower state came from starting with parallel or opposed spins."]}, "run_times": {"relaxation_and_ground_state": ["The learned potential PET-OMat, first guess at the structure, which DFT may not use (10 atoms): 11 s on 4 vCPUs (Intel Xeon).", "r²SCAN single point, 9 runs (10 atoms): from 8 s (196 k-points, light settings) to 65 s (196 k-points, spin-polarised, light settings) on 4 vCPUs (Intel Xeon), summing to 3.5 min.", "r²SCAN single point, 3 runs (20 atoms, spin-polarised, light settings): from 10 s (98 k-points) to 21 s (100 k-points) on 16 vCPUs, summing to 48 s.", "r²SCAN relaxation, 2 runs (10 atoms, 5 steps): 14 s (486 k-points) and 15 s (256 k-points) on 16 vCPUs (Intel Xeon).", "r²SCAN single point with band energies (10 atoms, 256 k-points, bands at 126 k-points): 15 s on 16 vCPUs (Intel Xeon).", "Together these used 39 vCPU-minutes."]}}